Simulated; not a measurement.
{"formula": "CaAgP", "space_group": "Pnma", "property": "band gap under pressure", "method": {"name": "r²SCAN, from cells of slightly less and more volume with the shape and atoms relaxed, at 0 K", "program": "dft", "known_error": "In our tests of r²SCAN on nine mostly stiff crystals without moments, the gap's dE/d ln V was on average 1.0 eV from the measured one and its dE/dP 7 meV per GPa, though a soft crystal's error per GPa can be many times that."}, "values": {"gap_slope_with_pressure_meV_per_GPa": 33.1, "gap_slope_with_log_volume_eV": -2.41, "least_direct_gap_slope_with_log_volume_eV": -2.84, "hydrostatic_bulk_modulus_GPa": 72.7}, "structure": {"cell": {"a": 7.143, "b": 4.18, "c": 8.02}, "sites": [["Ca", "4c", 0.0313, 0.25, 0.1828], ["Ag", "4c", 0.141, 0.25, 0.5596], ["P", "4c", 0.2527, 0.25, 0.8759]], "relaxed_in": "r²SCAN", "starting_structure": "a calculated one from the Open Quantum Materials Database"}, "ground_state": {"method": "r²SCAN", "program": "dft", "energy_above_hull_meV_per_atom": 12, "band_gap_eV": 0.58, "magnetic_order": "none"}, "notes_on_the_results": {"notes": ["With 2% less and more volume (steps of 0.02 in ln V), and the shape and atoms relaxed, the pressure changes by +1.52 and −1.39 GPa, which is a bulk modulus of 72.7 GPa. Each 1% of volume changes a by 0.39%, b by 0.28% and c by 0.33%.", "The r²SCAN gap changes by +48 meV when squeezed and by −49 meV when stretched, so dE/d ln V is −2.41 eV and dE/dP is 33.1 meV per GPa.", "The least direct gap changes by +56 meV when squeezed and by −57 meV when stretched, so its dE/d ln V is −2.84 eV and its dE/dP is 39.1 meV per GPa.", "The remaining notes are on the crystal's structure and ground state.", "The crystal lies 12 meV per atom above another structure of this formula, a measured one (COD 7209300) in space group P-62m.", "At its size, the gap in r²SCAN is typically 20 to 40% too narrow, by our tests, and can be under half the real one."]}, "run_times": {"this_property": ["r²SCAN relaxation in a fixed cell, 6 runs (12 atoms, 168 k-points): from 10 s (2 steps) to 22 s (4 steps) on 16 vCPUs (Intel Xeon), summing to 88 s.", "r²SCAN single point with band energies, 3 runs (12 atoms): from 23 s (90 k-points, bands at 42 k-points) to 32 s (108 k-points, bands at 56 k-points) on 4 vCPUs (Intel Xeon), summing to 85 s.", "Together these used 29 vCPU-minutes."]}}